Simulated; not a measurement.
{"series": "Ions by the loss of OiPr from B(OiPr)X, in the gas", "what_changes": "the ligand X", "about": "These values are gathered from the members' own records, and the series may have further members that aren't given here. A pair of members is compared in the methods that have both. The methods disagree on it if two put it in opposite orders, each by more than any stated margin, and it's otherwise too close to tell if one is within that margin. Signs are counted likewise. A percentage is null where the mean size is within the margin. Agreement between methods doesn't show that they're right.", "quantities": [{"quantity": "the threshold at 0 K of dissociative attachment, with the electron on what is lost, in eV", "methods_and_checks": ["A threshold is the least energy that an electron has to bring for the parts at rest, with no barrier or resonance calculated, and a negative one means that the step gives out energy. Single points in PySCF, in a triple-zeta basis with diffuse functions (quadruple zeta for CCSD(T)), on ωB97X-D3(BJ) structures, with a shared spin–orbit shift and, unless the value is vertical, zero-point energy. A member may never have been made. Each ion has the lowest form that any start reached. Other isomers weren't searched for, and may lie lower. Thresholds of attachment aren't checked against measurements."], "members": [{"member": "e⁻ + BH(OiPr) → BH + OiPr⁻ (X = H)", "ωB97M-V": 3.37, "PBE0-D3(BJ)": 3.73, "r²SCAN-D4": 3.81, "B2GP-PLYP-D3(BJ)": 3.52, "CCSD(T)": 3.25}, {"member": "e⁻ + BMe(OiPr) → BMe + OiPr⁻ (X = Me)", "ωB97M-V": 2.9, "PBE0-D3(BJ)": 3.27, "r²SCAN-D4": 3.29, "B2GP-PLYP-D3(BJ)": 3.09, "CCSD(T)": 2.86}, {"member": "e⁻ + BCl(OiPr) → BCl + OiPr⁻ (X = Cl)", "ωB97M-V": 2.38, "PBE0-D3(BJ)": 2.75, "r²SCAN-D4": 2.76, "B2GP-PLYP-D3(BJ)": 2.58, "CCSD(T)": 2.3}, {"member": "e⁻ + B(OiPr)2 → B(OiPr) + OiPr⁻ (X = OiPr, isopropoxo)", "ωB97M-V": 1.8, "PBE0-D3(BJ)": 2.17, "r²SCAN-D4": 2.18, "B2GP-PLYP-D3(BJ)": 1.99, "CCSD(T)": 1.83}], "agreement": {"margin": 0.05, "all methods": {"on_each_member's_sign": {"agree": 4, "disagree": 0}, "on_each_pair's_order": {"agree": 6, "disagree": 0}}, "PBE0-D3(BJ) against ωB97M-V": {"on_each_member's_sign": {"agree": 4, "disagree": 0}, "on_each_pair's_order": {"agree": 6, "disagree": 0}, "mean_difference": 0.367, "mean_absolute_difference_as_percent_of_the_mean_size": 14.1, "mean_absolute_difference_in_changes_between_members_as_percent_of_their_mean_size": 0.6}, "r²SCAN-D4 against ωB97M-V": {"on_each_member's_sign": {"agree": 4, "disagree": 0}, "on_each_pair's_order": {"agree": 6, "disagree": 0}, "mean_difference": 0.398, "mean_absolute_difference_as_percent_of_the_mean_size": 15.2, "mean_absolute_difference_in_changes_between_members_as_percent_of_their_mean_size": 3.6}, "B2GP-PLYP-D3(BJ) against ωB97M-V": {"on_each_member's_sign": {"agree": 4, "disagree": 0}, "on_each_pair's_order": {"agree": 6, "disagree": 0}, "mean_difference": 0.182, "mean_absolute_difference_as_percent_of_the_mean_size": 7.0, "mean_absolute_difference_in_changes_between_members_as_percent_of_their_mean_size": 2.9}, "CCSD(T) against ωB97M-V": {"on_each_member's_sign": {"agree": 4, "disagree": 0}, "on_each_pair's_order": {"agree": 6, "disagree": 0}, "mean_difference": -0.0525, "mean_absolute_difference_as_percent_of_the_mean_size": 2.6, "mean_absolute_difference_in_changes_between_members_as_percent_of_their_mean_size": 9.4}}}, {"quantity": "the threshold at 0 K of dissociative ionisation, in eV", "methods_and_checks": ["A threshold is the least energy that an electron has to bring for the parts at rest, with no barrier or resonance calculated, and a negative one means that the step gives out energy. Single points in PySCF, in a triple-zeta basis with diffuse functions (quadruple zeta for CCSD(T)), on ωB97X-D3(BJ) structures, with a shared spin–orbit shift and, unless the value is vertical, zero-point energy. A member may never have been made. Each ion has the lowest form that any start reached. Other isomers weren't searched for, and may lie lower. The check that follows covers only the members that are marked as within it. On 16 measured thresholds of dissociative ionisation (of halomethanes, three hydrides and three carbonyls), ωB97M-V is off by a mean of 0.25 eV (2.1%), which passes the limit of 3% that was set beforehand, as do its trends."], "members": [{"member": "e⁻ + BH(OiPr) → BH⁺ + OiPr + 2 e⁻ (X = H)", "ωB97M-V": 14.83, "PBE0-D3(BJ)": 14.89, "r²SCAN-D4": 14.84, "B2GP-PLYP-D3(BJ)": 14.81, "CCSD(T)": 14.86}, {"member": "e⁻ + BMe(OiPr) → BMe⁺ + OiPr + 2 e⁻ (X = Me)", "ωB97M-V": 13.42, "PBE0-D3(BJ)": 13.42, "r²SCAN-D4": 13.32, "B2GP-PLYP-D3(BJ)": 13.48, "CCSD(T)": 13.56}, {"member": "e⁻ + BCl(OiPr) → BCl⁺ + OiPr + 2 e⁻ (X = Cl)", "ωB97M-V": 14.04, "PBE0-D3(BJ)": 14.08, "r²SCAN-D4": 13.98, "B2GP-PLYP-D3(BJ)": 14.09, "CCSD(T)": 14.12}, {"member": "e⁻ + B(OiPr)2 → B(OiPr)⁺ + OiPr + 2 e⁻ (X = OiPr, isopropoxo)", "ωB97M-V": 12.16, "PBE0-D3(BJ)": 12.2, "r²SCAN-D4": 12.08, "B2GP-PLYP-D3(BJ)": 12.17, "CCSD(T)": 12.3}], "agreement": {"margin": 0.05, "all methods": {"on_each_member's_sign": {"agree": 4, "disagree": 0}, "on_each_pair's_order": {"agree": 6, "disagree": 0}}, "PBE0-D3(BJ) against ωB97M-V": {"on_each_member's_sign": {"agree": 4, "disagree": 0}, "on_each_pair's_order": {"agree": 6, "disagree": 0}, "mean_difference": 0.035, "mean_absolute_difference_as_percent_of_the_mean_size": 0.3, "mean_absolute_difference_in_changes_between_members_as_percent_of_their_mean_size": 2.1}, "r²SCAN-D4 against ωB97M-V": {"on_each_member's_sign": {"agree": 4, "disagree": 0}, "on_each_pair's_order": {"agree": 6, "disagree": 0}, "mean_difference": -0.0575, "mean_absolute_difference_as_percent_of_the_mean_size": 0.5, "mean_absolute_difference_in_changes_between_members_as_percent_of_their_mean_size": 4.1}, "B2GP-PLYP-D3(BJ) against ωB97M-V": {"on_each_member's_sign": {"agree": 4, "disagree": 0}, "on_each_pair's_order": {"agree": 6, "disagree": 0}, "mean_difference": 0.025, "mean_absolute_difference_as_percent_of_the_mean_size": 0.3, "mean_absolute_difference_in_changes_between_members_as_percent_of_their_mean_size": 3.2}, "CCSD(T) against ωB97M-V": {"on_each_member's_sign": {"agree": 4, "disagree": 0}, "on_each_pair's_order": {"agree": 6, "disagree": 0}, "mean_difference": 0.0975, "mean_absolute_difference_as_percent_of_the_mean_size": 0.7, "mean_absolute_difference_in_changes_between_members_as_percent_of_their_mean_size": 4.5}}}, {"quantity": "the threshold at 0 K of dissociative attachment, with the electron on what remains, in eV", "methods_and_checks": ["A threshold is the least energy that an electron has to bring for the parts at rest, with no barrier or resonance calculated, and a negative one means that the step gives out energy. Single points in PySCF, in a triple-zeta basis with diffuse functions (quadruple zeta for CCSD(T)), on ωB97X-D3(BJ) structures, with a shared spin–orbit shift and, unless the value is vertical, zero-point energy. A member may never have been made. Each ion has the lowest form that any start reached. Other isomers weren't searched for, and may lie lower. Thresholds of attachment aren't checked against measurements."], "members": [{"member": "e⁻ + BH(OiPr) → BH⁻ + OiPr (X = H)", "ωB97M-V": 4.95, "PBE0-D3(BJ)": 4.98, "r²SCAN-D4": 4.95, "B2GP-PLYP-D3(BJ)": 5.15, "CCSD(T)": 4.98}, {"member": "e⁻ + BCl(OiPr) → BCl⁻ + OiPr (X = Cl)", "ωB97M-V": 4.23, "PBE0-D3(BJ)": 4.26, "r²SCAN-D4": 4.23, "B2GP-PLYP-D3(BJ)": 4.42, "CCSD(T)": 4.26}], "agreement": {"margin": 0.05, "all methods": {"on_each_member's_sign": {"agree": 2, "disagree": 0}, "on_each_pair's_order": {"agree": 1, "disagree": 0}}, "PBE0-D3(BJ) against ωB97M-V": {"on_each_member's_sign": {"agree": 2, "disagree": 0}, "on_each_pair's_order": {"agree": 1, "disagree": 0}, "mean_difference": 0.03, "mean_absolute_difference_as_percent_of_the_mean_size": 0.7, "mean_absolute_difference_in_changes_between_members_as_percent_of_their_mean_size": 0.0}, "r²SCAN-D4 against ωB97M-V": {"on_each_member's_sign": {"agree": 2, "disagree": 0}, "on_each_pair's_order": {"agree": 1, "disagree": 0}, "mean_difference": 0.0, "mean_absolute_difference_as_percent_of_the_mean_size": 0.0, "mean_absolute_difference_in_changes_between_members_as_percent_of_their_mean_size": 0.0}, "B2GP-PLYP-D3(BJ) against ωB97M-V": {"on_each_member's_sign": {"agree": 2, "disagree": 0}, "on_each_pair's_order": {"agree": 1, "disagree": 0}, "mean_difference": 0.195, "mean_absolute_difference_as_percent_of_the_mean_size": 4.2, "mean_absolute_difference_in_changes_between_members_as_percent_of_their_mean_size": 1.4}, "CCSD(T) against ωB97M-V": {"on_each_member's_sign": {"agree": 2, "disagree": 0}, "on_each_pair's_order": {"agree": 1, "disagree": 0}, "mean_difference": 0.03, "mean_absolute_difference_as_percent_of_the_mean_size": 0.7, "mean_absolute_difference_in_changes_between_members_as_percent_of_their_mean_size": 0.0}}}]}